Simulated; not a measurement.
{"formula": "AgPd(IO3)3", "space_group": "P-1", "property": "relaxed structure and ground state", "method": {"name": "PBEsol", "program": "VASP 6.6.1", "in_general": "The crystal is relaxed with density functional theory in VASP, a plane-wave PAW code, using PBEsol, a GGA functional, with spin. DFT starts from a learned potential's guess (PET-MAD or PET-OMat) where that lies near the starting structure, and from the starting structure too where the guess goes far. A few collinear magnetic orders are tried wherever a moment survives, and the relaxation keeps the starting symmetry unless such an order lowers it. All this is at 0 K, for perfectly ordered crystals, without zero-point energy, spin–orbit coupling, a Hubbard U or long-range dispersion forces. VASP gives the energies, forces and stresses, and our own optimiser moves the atoms and the cell, with the stress corrected for the finite cutoff."}, "values": {"volume_Å3_per_atom": 15.8, "density_g_per_cm3": 5.55, "formation_energy_eV_per_atom": -0.351, "band_gap_eV": 1.49, "least_direct_gap_eV": 1.57, "magnetic_order": "none"}, "structure": {"cell": {"a": 7.109, "b": 8.814, "c": 7.746, "alpha": 66.37, "beta": 85.52, "gamma": 91.64}, "sites": [["Ag", "2i", 0.3214, 0.1008, 0.1962], ["Pd", "1a", 0, 0, 0], ["Pd", "1b", 0, 0, 0.5], ["I", "2i", 0.2785, 0.6958, 0.6927], ["I", "2i", 0.2606, 0.2448, 0.6145], ["I", "2i", 0.2974, 0.7167, 0.182], ["O", "2i", 0.0682, 0.2291, 0.8064], ["O", "2i", 0.2244, 0.9164, 0.6384], ["O", "2i", 0.0869, 0.2327, 0.4469], ["O", "2i", 0.2413, 0.6221, -0.0484], ["O", "2i", 0.2666, 0.9329, 0.0025], ["O", "2i", 0.2841, 0.4673, 0.5162], ["O", "2i", 0.3363, 0.8102, 0.3588], ["O", "2i", 0.4494, 0.2807, 0.8817], ["O", "2i", 0.5371, 0.7333, 0.6723]], "relaxed_in": "PBEsol", "starting_structure": "a measured one from the Crystallography Open Database", "before_relaxation": {"space_group": "P-1", "cell": {"a": 7.315, "b": 7.991, "c": 8.575, "alpha": 63.75, "beta": 76.59, "gamma": 82.27}, "sites": [["Ag", "2i", 0.3167, 0.1786, 0.1575], ["Pd", "1a", 0, 0, 0], ["Pd", "1b", 0, 0, 0.5], ["I", "2i", 0.2465, 0.644, 0.768], ["I", "2i", 0.2798, 0.2091, 0.603], ["I", "2i", 0.3058, 0.7156, 0.2144], ["O", "2i", 0.0791, 0.2238, 0.7721], ["O", "2i", 0.0894, 0.8586, 0.731], ["O", "2i", 0.1405, 0.2263, 0.4422], ["O", "2i", 0.2136, 0.5601, 0.0035], ["O", "2i", 0.2738, 0.9311, 0.0134], ["O", "2i", 0.3214, 0.4513, 0.5092], ["O", "2i", 0.325, 0.8335, 0.3455], ["O", "2i", 0.4461, 0.3266, 0.8576], ["O", "2i", 0.4625, 0.7641, 0.6871]]}}, "measured": ["The calculation began from the structure of COD 4316839 (Sun et al., Inorganic Chemistry, 2010, doi:10.1021/ic101370v)."], "notes_on_the_results": {"notes": ["Relaxed AgPdI₃O₉: space group P-1, 28 atoms in the primitive cell, 15.80 Å³ per atom, 5.55 g/cm³", "Neighbours: Ag has 4 O at 2.34 to 2.54 Å and 2 Pd at 2.99 and 3.14 Å [AgO₄, all to one side, with angles of 65 to 163°]. Pd1 and Pd2 have 4 O at 1.98 to 2.00 Å and 2 Ag at 2.99 to 3.14 Å [PdO₄ square, angles 86 to 94°]. I1 and I3 have 4 O (3 at 1.83 to 1.89 and 1 at 2.31 to 2.36 Å) [IO₃ trigonal pyramid]. I2 has 4 O (3 at 1.79 to 1.90 and 1 at 2.49 Å) [IO₃ trigonal pyramid]. O1, O2 and O3 have 1 I at 1.88 to 1.90 Å and 1 Pd at 1.98 to 1.99 Å (I–O–Pd 113 to 117°). O4 has 2 I at 1.84 and 2.31 Å (139° apart). O5 has 1 I at 1.89 Å, 1 Pd at 2.00 Å (I–O–Pd 114°) and 1 Ag at 2.54 Å. O6 has 1 I at 1.79 Å. O7 and O9 have 2 I (1 at 1.84 to 1.89 and 1 at 2.36 to 2.49 Å) and 1 Ag at 2.34 to 2.37 Å. O8 has 1 I at 1.83 Å and 1 Ag at 2.40 Å (I–O–Ag 118°). The shortest Pd–Pd distance is 3.87 Å.", "The strongest bonds, judged by their lengths, form layers, and the shortest contact between those is I–O at 2.63 Å.", "DFT ends in this structure from a learned potential's guess, which lay near the starting structure.", "Formation energy: −0.351 eV per atom, from fcc Ag (space group Fm-3m), fcc Pd (space group Fm-3m, ferromagnetic in PBEsol, unlike the real metal), solid I₂ (space group Cmce) and O₂ molecules.", "Magnetism: no moments survive from a start with parallel spins.", "Band gap (PBEsol): 1.49 eV, indirect, from Γ to the zone-boundary point k = (0.5, 0, 0). The least direct gap is 1.57 eV, at the zone-boundary point k = (0.5, 0, 0). Here k is in the reciprocal axes of the conventional cell."]}, "run_times": {"this_calculation": ["The learned potential PET-MAD, first guess at the structure, which DFT may not use (28 atoms): 18 s on 4 vCPUs (Intel Xeon).", "VASP, PBEsol single point (28 atoms, 12 k-points, spin-polarised, light settings): 76 s on 32 vCPUs (Intel Xeon).", "The learned potential PET-OMat, finite-difference Hessian to precondition DFT's relaxation, 4 runs (28 atoms): 11 to 15 s each on 4 vCPUs, summing to 51 s.", "VASP, PBEsol relaxation, unconverged (28 atoms, 12 k-points, 26 steps): 29 min on 32 vCPUs (AMD EPYC).", "VASP, PBEsol relaxation, 3 runs (28 atoms): from 3.8 min (12 k-points, 3 steps) to 9.6 min (48 k-points, 3 steps) on 32 vCPUs (AMD EPYC), summing to 21 min.", "VASP, PBEsol single point with band energies (28 atoms, 24 k-points, bands at 151 k-points): 8.0 min on 32 vCPUs (Intel Xeon).", "Together these used 32 vCPU-hours."]}}